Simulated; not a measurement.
{"formula": "CaSc2S4", "space_group": "Pnma", "property": "point defect", "of": {"defect": "interstitial S"}, "method": {"name": "HSE06 supercell at one k-point, with the atoms held where r²SCAN left them after a search in PBEsol, and corrected for its size", "program": "VASP 6.6.1, with our DFT code for the band gap and the permittivities, and pydefect 0.10.1 for the correction"}, "notes": ["Charges from 0 to −2 were calculated, in a supercell of 84 atoms whose images lie 11.2 Å apart. There, at one mean-value k-point, away from Γ, VASP relaxed nine defect structures with PBEsol, and then, with r²SCAN, the best at each charge that the defect held. A relaxation stops, often at its first step in the second functional, once it is predicted to gain under 4 meV more in the first or 8 meV in the second, and that gain is counted. One that runs out of steps may have up to 50 meV left. The size correction (after Kumagai and Oba) uses a static permittivity of 17.9 to 20.0 by axis.", "Only its likeliest places were calculated, so a lower one may have been missed. Only the nearest neighbours are listed, so longer bonds may be left out.", "The remaining notes are on the crystal's structure and ground state.", "The gap in r²SCAN is typically 20 to 30% too narrow, by our tests."], "caution": "Some of these results are doubtful; see the notes after them.", "structure": {"cell": {"a": 11.541, "b": 3.735, "c": 13.491}, "sites": [["Ca", "4c", 0.2399, 0.25, 0.1668], ["Sc", "4c", 0.0574, 0.25, 0.3879], ["Sc", "4c", 0.0857, 0.25, 0.9033], ["S", "4c", 0.0916, 0.25, 0.5748], ["S", "4c", 0.298, 0.25, 0.831], ["S", "4c", 0.3747, 0.25, 0.533], ["S", "4c", 0.4668, 0.25, 0.285]], "relaxed_in": "r²SCAN", "starting_structure": "a measured one from the Crystallography Open Database"}, "values": {"host_band_gap_eV": 2.27, "stable_charges": [0, -2], "further_charges_may_be_stable": true, "transition_levels": [{"charges": "0/-2", "above_valence_band_eV": 2.05, "below_conduction_band_eV": 0.22}]}, "ground_state": {"method": "r²SCAN", "program": "our DFT code", "energy_above_hull_meV_per_atom": 0, "magnetic_order": "none"}, "notes_on_the_results": {"notes": ["VASP then ran HSE06 on four of the defect's structures and on the perfect cell, with the atoms held. Those are the states that were stable in r²SCAN or might become so, and the hybrid hasn't tested any other charge. The valence-band top is the perfect cell's highest level, moved by r²SCAN's step from its k-point to the true top, and the gap of 2.3 eV is HSE06's by our DFT code.", "As the Fermi level rises through the gap, the defect's charge goes from 0 to −2. (0/−2) lies 2.05 eV above the valence-band top and 0.22 eV below the conduction-band bottom. It takes more than one electron at once (negative U), and there the charge −1 lies 0.30 eV higher. No positive state was found to be stable in the gap.", "Counting from the valence-band top, the study from r²SCAN's energies, in the same gap, has (0/−2) at 1.96 eV.", "At a charge of −2, it has 4 Sc at 2.53 to 2.93 Å, 1 Ca at 2.73 Å and 3 S at 2.75 to 2.78 Å. At a charge of 0, it has 1 S at 2.03 Å, and one S atom has moved 1.0 Å away from it.", "No run was made at a positive charge, since the search stops where PBEsol shows no level of the defect's own for more holes, so such a state isn't ruled out. That near the conduction-band bottom, and at so high a charge, (0/−2) may not lie in the gap at all, given the error of the correction for the cell's size."], "on_the_method": {"known_error": "This sort of defect wasn't checked systematically, but donors' levels deeper than 0.1 eV were 0.3 eV from measured ones on average, and anion vacancies' 0.5 eV."}}, "run_times": {"this_property": ["Our DFT code, r²SCAN single point (28 atoms, 20 k-points): 19 s on 4 vCPUs (Intel Xeon 6975P-C).", "Our DFT code, HSE06 single point with band energies (28 atoms, 24 k-points, bands at 2 k-points): 3.5 min on 32 vCPUs (AMD EPYC).", "Our DFT code, r²SCAN single point with band energies (28 atoms, 48 k-points, bands at 4 k-points): 11 s on 16 vCPUs (AMD EPYC).", "Our DFT code, r²SCAN DFPT Γ-point phonons, permittivity and Born charges with their ground state (28 atoms, 24 k-points, further k-points of its own for the field's response): 3.0 min on 16 vCPUs (AMD EPYC).", "pydefect, finite-size charge corrections, 18 runs: 2 to 8 s each on 4 vCPUs, summing to 61 s.", "Its runs, timed or not, include those on the perfect crystal, and the semilocal search for the defect's structures."]}}